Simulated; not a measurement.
{"series": "Adsorption of AlMe3 on the bare (110) faces of rutile oxides, beyond DFT", "what_changes": "the metal", "about": "These values are gathered from the members' own records, and the series may have further members that aren't given here. A pair of members is compared in the methods that have both. The methods disagree on it if two put it in opposite orders, each by more than any stated margin, and it's otherwise too close to tell if one is within that margin. Signs are counted likewise. A percentage is null where the mean size is within the margin. Agreement between methods doesn't show that they're right.", "quantities": [{"quantity": "adsorption energy, in eV", "methods_and_checks": ["Plane-wave PAW DFT, with one adsorbate in a periodic slab's cell. A learned potential proposed the poses, r²SCAN+rVV10 relaxed the best, and the other functionals took its lowest structure, which they relaxed again on metals and left as it was elsewhere, so another form may be lower in them. Each value is for the lowest structure found in which the adsorbate stays whole, counted from the clean slab and the free adsorbate, and is negative for binding. A member that reacted in every start, or in effect in its lowest structure, is missing. Reactions weren't searched for and no barrier was calculated, so a member with no remark on a lower product may be only metastable too. Members can also differ in their cell, as each one's coverage shows, and unlike surfaces in their slab's thickness and in how fully they're ended. The methods beyond DFT are single points on r²SCAN+rVV10's structures. The RPA takes the whole slab and PBEsol's orbitals, and rSE adds renormalised single excitations. A CCSD(T)-corrected value is RPA+rSE's on the slab, or failing that r²SCAN+rVV10's, plus CCSD(T)'s difference from it on a capped cluster."], "members": [{"member": "bare rutile TiO₂(110)", "note": "0.9 per nm²; C bonded to the surface's Ti at 2.17 Å, with 1 Al–C bond much stretched; counted from the monomer, though its vapour can be largely dimers; the search also met a lower product of a reaction, at -3.46 eV in r²SCAN+rVV10; in r²SCAN+rVV10 its class is unchecked against measurements; its own record has a doubt; in RPA+rSE its class is unchecked against measurements", "RPA+rSE": -1.57, "RPA": -1.33, "r²SCAN+rVV10": -1.56, "rev-vdW-DF2": -1.26, "RPBE-D3": -1.27, "HSE06-D3": -1.73, "ωB97M-V": -1.67}, {"member": "bare rutile SnO₂(110)", "note": "0.8 per nm²; C partly bonded to the surface's Sn at 2.75 Å; counted from the monomer, though its vapour can be largely dimers; the search also met a lower product of a reaction, at -3.92 eV in r²SCAN+rVV10; that product may have a partly filled band, so its energy may depend more than usual on the coverage; in r²SCAN+rVV10 its class is unchecked against measurements; its own record has a doubt; in RPA+rSE its class is unchecked against measurements. ", "RPA+rSE": -1.01, "RPA": -0.95, "r²SCAN+rVV10": -1.3, "rev-vdW-DF2": -1.0, "RPBE-D3": -0.87, "HSE06-D3": -1.33, "ωB97M-V": -1.34}], "agreement": {"margin": 0.05, "all methods": {"on_each_member's_sign": {"agree": 2, "disagree": 0}, "on_each_pair's_order": {"agree": 1, "disagree": 0}}, "RPA against RPA+rSE": {"on_each_member's_sign": {"agree": 2, "disagree": 0}, "on_each_pair's_order": {"agree": 1, "disagree": 0}, "mean_difference": 0.15, "mean_absolute_difference_as_percent_of_the_mean_size": 11.6, "mean_absolute_difference_in_changes_between_members_as_percent_of_their_mean_size": 32.1}, "r²SCAN+rVV10 against RPA+rSE": {"on_each_member's_sign": {"agree": 2, "disagree": 0}, "on_each_pair's_order": {"agree": 1, "disagree": 0}, "mean_difference": -0.14, "mean_absolute_difference_as_percent_of_the_mean_size": 11.6, "mean_absolute_difference_in_changes_between_members_as_percent_of_their_mean_size": 53.6}, "rev-vdW-DF2 against RPA+rSE": {"on_each_member's_sign": {"agree": 2, "disagree": 0}, "on_each_pair's_order": {"agree": 1, "disagree": 0}, "mean_difference": 0.16, "mean_absolute_difference_as_percent_of_the_mean_size": 12.4, "mean_absolute_difference_in_changes_between_members_as_percent_of_their_mean_size": 53.6}, "RPBE-D3 against RPA+rSE": {"on_each_member's_sign": {"agree": 2, "disagree": 0}, "on_each_pair's_order": {"agree": 1, "disagree": 0}, "mean_difference": 0.22, "mean_absolute_difference_as_percent_of_the_mean_size": 17.1, "mean_absolute_difference_in_changes_between_members_as_percent_of_their_mean_size": 28.6}, "HSE06-D3 against RPA+rSE": {"on_each_member's_sign": {"agree": 2, "disagree": 0}, "on_each_pair's_order": {"agree": 1, "disagree": 0}, "mean_difference": -0.24, "mean_absolute_difference_as_percent_of_the_mean_size": 18.6, "mean_absolute_difference_in_changes_between_members_as_percent_of_their_mean_size": 28.6}, "ωB97M-V against RPA+rSE": {"on_each_member's_sign": {"agree": 2, "disagree": 0}, "on_each_pair's_order": {"agree": 1, "disagree": 0}, "mean_difference": -0.215, "mean_absolute_difference_as_percent_of_the_mean_size": 16.7, "mean_absolute_difference_in_changes_between_members_as_percent_of_their_mean_size": 41.1}}}]}